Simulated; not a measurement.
{"formula": "BPO4", "space_group": "I-4", "property": "point defect", "of": {"defect": "B vacancy"}, "method": {"name": "HSE06 supercell at one k-point, with the atoms held where r²SCAN left them after a search in PBEsol, and corrected for its size", "program": "VASP 6.6.1, with our DFT code for the band gap and the permittivities, and pydefect 0.10.1 for the correction", "known_error": "This sort of defect wasn't checked systematically, but donors' levels deeper than 0.1 eV were 0.3 eV from measured ones on average, and anion vacancies' 0.5 eV; it binds localised holes less deeply than our study in r²SCAN, by up to 2 eV in the widest gaps."}, "notes": ["Charges from +3 to −3 were calculated, in a supercell of 78 atoms whose images lie 9.7 Å apart. There, at one mean-value k-point, away from Γ, VASP relaxed 48 defect structures with PBEsol, and then, with r²SCAN, the best at each charge that the defect held. A relaxation stops, often at its first step in the second functional, once it is predicted to gain under 4 meV more in the first or 8 meV in the second, and that gain is counted. One that runs out of steps may have up to 50 meV left. The size correction (after Kumagai and Oba) uses a static permittivity of 4.6 to 5.1 by axis.", "Each charge's spin was chosen at a k-point that splits degenerate levels, and in PBEsol unless another came close there, so a higher one may be the true one.", "The remaining notes are on the crystal's structure and ground state.", "The gap in r²SCAN is typically 20 to 30% too narrow, by our tests."], "caution": "Some of these results are doubtful; see the notes after them.", "values": {"host_band_gap_eV": 9.52, "stable_charges": null, "transition_levels": [{"charges": "+1/0", "above_valence_band_eV": null, "below_conduction_band_eV": null}, {"charges": "0/-1", "above_valence_band_eV": null, "below_conduction_band_eV": null}, {"charges": "-1/-2", "above_valence_band_eV": null, "below_conduction_band_eV": null}, {"charges": "-2/-3", "above_valence_band_eV": 4.64, "below_conduction_band_eV": 4.88}]}, "structure": {"cell": {"a": 4.351, "c": 6.66}, "sites": [["B", "2a", 0, 0, 0], ["P", "2c", 0, 0.5, 0.25], ["O", "8g", 0.1387, 0.2414, 0.1231]], "relaxed_in": "r²SCAN", "starting_structure": "a measured one from the Crystallography Open Database"}, "ground_state": {"method": "r²SCAN", "program": "our DFT code", "energy_above_hull_meV_per_atom": 0, "magnetic_order": "none"}, "notes_on_the_results": {"notes": ["VASP then ran HSE06 on five of the defect's structures and on the perfect cell, with the atoms held. Those are the states that were stable in r²SCAN or might become so, and the hybrid hasn't tested any other charge. The valence-band top is the perfect cell's highest level, moved by r²SCAN's step from its k-point to the true top, and the gap of 9.5 eV is HSE06's by our DFT code.", "The study in r²SCAN has these doubts. At a charge of −1 the second hole comes out 2.44 eV less deep than the first, but from plain r²SCAN, which tends to spread such carriers. So that charge may well lie lower, and its energy and levels aren't settled. By this method a hole also traps itself in the perfect crystal, by 1.01 eV, so no more than the rest of its depth binds it to the defect. Whether a charge more positive than −1 is stable isn't known, since that turns on an energy that this method can't give. The hybrid ran only on its structures, so a level beside a charge of −1 isn't settled here either.", "As the Fermi level rises through the gap, the defect's charge seems to go from +1 to 0, then −1, then −2, then −3. (+1/0) isn't settled, and came out 2.54 eV above the valence-band top and 6.98 eV below the conduction-band bottom. (0/−1) isn't settled, and came out 3.39 eV above the valence-band top and 6.13 eV below the conduction-band bottom. (−1/−2) isn't settled, and came out 4.10 eV above the valence-band top and 5.42 eV below the conduction-band bottom. (−2/−3) lies 4.64 eV above the valence-band top and 4.88 eV below the conduction-band bottom.", "Counting from the valence-band top, the study from r²SCAN's energies, in the same gap, has (+1/0) at 2.28 eV; (0/−1) at 3.11 eV; (−1/−2) unsettled at 3.31 eV; (−2/−3) at 5.75 eV. That study's energy at a charge of −2 isn't plain r²SCAN's, whose self-interaction tends to spread a carrier. The trapped hole's energy is taken from its orbital, as calculated in the same structure without that carrier. Not all of that study's levels are settled.", "At a charge of −3, its 4 nearest O (at first 1.46 Å away) move about 0.3 Å outwards. At a charge of −2, with one unpaired electron and 74% of the atoms' spin on one O, its 4 nearest O (at first 1.46 Å away) move about 0.25 Å outwards. At a charge of −1, with two unpaired electrons and 89% of the atoms' spin on four O, its 4 nearest O (at first 1.46 Å away) move about 0.1 Å outwards. At a charge of 0, with one unpaired electron and 89% of the atoms' spin on two O, its 4 nearest O (at first 1.46 Å away) move about 0.05 Å outwards, and two O have formed a bond of 1.48 Å. At a charge of +1, its 4 nearest O (at first 1.46 Å away) move about 0.05 Å inwards, and 4 atoms have between them formed 2 O–O bonds of 1.48 Å.", "With self-interaction taken out, the study in r²SCAN traps a hole 5.75 eV from the valence-band top, at a charge of −2. Methods can differ by half an eV or more on such a carrier, even on one structure.", "At a charge of 0 at least one starting structure didn't settle, or rearranged the whole cell, and is left out. At a charge of −1 or above, the vacancy's holes can bond the anions around it in many ways. So further starting structures brought those anions together, or moved one towards the empty site. The most promising new structures, if any, were also relaxed in r²SCAN, and count where it finds them clearly lower. A still lower one isn't ruled out.", "HSE06 often makes so wide a gap too narrow, by a few tenths of an eV or, in the widest, by over 2 eV, so levels may lie further from one edge or both than is given, and one just inside the true gap may be missed."]}, "run_times": {"this_property": ["Our DFT code, r²SCAN single point (6 atoms, 144 k-points): 3 s on 4 vCPUs (AMD EPYC).", "Our DFT code, HSE06 single point with band energies (6 atoms, 75 k-points, bands at 4 k-points): 16 s on 16 vCPUs (AMD EPYC).", "Our DFT code, r²SCAN single point with band energies (6 atoms, 7×7×7 k-mesh, bands at 4 k-points): 8 s on 4 vCPUs (AMD EPYC).", "Our DFT code, r²SCAN DFPT Γ-point phonons, permittivity and Born charges with their ground state (6 atoms, 144 k-points, further k-points of its own for the field's response): 12 s on 4 vCPUs (AMD EPYC).", "pydefect, finite-size charge corrections, 60 runs: 2 to 5 s each on 4 vCPUs, summing to 2.5 min.", "Its runs, timed or not, include those on the perfect crystal, and the semilocal search for the defect's structures."]}}